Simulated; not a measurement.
{"formula": "SrYAuTe3", "space_group": "Pnma", "property": "refractive index and optical absorption", "method": {"name": "r²SCAN+rVV10 by independent particles, moved to HSE06's gap, without excitons, local fields, phonons or spin–orbit coupling", "program": "dft", "known_error": "In our tests on 54 crystals with direct gaps over 1.2 eV, it missed the refractive index measured below the gap by 3% on average, while Abbe numbers were about a quarter too high, and absorption near the edge was often only half the measured."}, "notes": ["If p, d or f levels of Au and Te form a band edge, spin–orbit coupling mixes them, which can brighten a weak or forbidden transition, though not one that parity forbids, and can shrink the spread between polarisations.", "The onsets share the error of HSE06's gap. In our tests on 150 semiconductors to which it gave 1 to 4 eV, HSE06 missed the measured gap by 0.3 eV on average, and was up to about 1 eV too narrow in ionic ones.", "The remaining notes are on the crystal's structure and ground state.", "Without spin–orbit coupling, a narrow gap in r²SCAN+rVV10 of a compound of Sb, Te, Hg or Tl can be too wide as well as too narrow.", "With spin–orbit coupling a gap in r²SCAN+rVV10 is usually too narrow, so it needn't be nearer the real one than the gap without."], "caution": "Some of these results are doubtful; see the notes after them.", "structure": {"cell": {"a": 14.48, "b": 4.353, "c": 11.658}, "sites": [["Sr", "4c", 0.2164, 0.25, 0.0524], ["Y", "4c", 0.0106, 0.25, 0.3274], ["Au", "4c", 0.4939, 0.25, 0.5885], ["Te", "4c", 0.1107, 0.25, 0.5621], ["Te", "4c", 0.3526, 0.25, 0.7525], ["Te", "4c", 0.381, 0.25, 0.375]], "relaxed_in": "r²SCAN+rVV10", "starting_structure": "a calculated one from the Open Quantum Materials Database"}, "values": {"refractive_index_at_long_wavelengths": 2.99, "electronic_permittivity": 8.95, "refractive_index_at_589_nm": 3.53, "refractive_index_at_589_nm_by_polarisation": {"along a": 3.6, "along b": 3.41, "along c": 3.58}, "birefringence_at_long_wavelengths": 0.034, "birefringence_at_589_nm": 0.191, "abbe_number": null, "onset_of_direct_absorption_at_1_per_μm_eV": 1.4, "onset_above_band_gap_eV": 0.13, "onset_of_direct_absorption_at_10_per_μm_eV": 2.44, "direct_absorption_at_589_nm_per_μm": 5.2, "efficiency_of_an_ideal_solar_cell_0.5_μm_thick_by_direct_absorption_percent": 26.2}, "ground_state": {"method": "r²SCAN+rVV10", "program": "dft", "energy_above_hull_meV_per_atom": 8, "magnetic_order": "none"}, "notes_on_the_results": {"notes": ["Every transition is moved up by 0.34 eV, which makes the least direct gap 1.28 eV, as in HSE06. That is also its band gap, to within 0.02 eV.", "The transition across r²SCAN+rVV10's least direct gap, at Γ, is forbidden or nearly so: its Kane energy 2|p|²/m is under 0.01 eV. The first transition at that point whose mean Kane energy is 1 eV or more lies 1.19 eV higher.", "Some polarisation reaches 1 per μm at 1.36 eV, and at 1.89 eV all of them do, a spread of 0.53 eV. By axis, it is first reached at 1.89 eV along a, 1.36 eV along b and 1.81 eV along c.", "Up to 8 eV, the mean ε₂, smoothed by 0.1 eV, has a peak of 13 at 3.3 eV.", "Light of 589 nm lies above the direct gap, so the index there is the real part of a complex one, which we haven't tested and which can change fast with the wavelength. The mean index rises by 0.3316 from 656 to 486 nm, for an Abbe number of 7.6, which doesn't count, since the crystal absorbs at or near those wavelengths.", "Sunlight (AM1.5G) offers 36.7 mA/cm² above the band gap of 1.27 eV, of which a film 500 nm thick on a mirror, with no reflection at its front, absorbs 29.4. With only the radiative loss of a perfect absorber with that gap, a film's efficiency would be 26.2%.", "Spin–orbit coupling, which is left out, narrows the least direct gap by 0.14 eV, and may move the onsets by as much.", "The remaining notes are on the crystal's structure and ground state.", "The ground state's band edges weren't searched for again with spin–orbit coupling, so its gap with that may be too wide."]}, "run_times": {"this_property": ["HSE06 single point with band energies (24 atoms, 12 k-points, bands at 4 k-points): 88 s on 32 vCPUs (Intel Xeon).", "r²SCAN+rVV10 single point with independent-particle optics (24 atoms, 60 k-points, 30-point k-mesh for the optics, 344 bands, k·p interpolation between the k-points): 3.2 min on 16 vCPUs (Intel Xeon).", "r²SCAN+rVV10 single point with independent-particle optics (24 atoms, 60 k-points, 1 k-point for the optics, 78 empty bands): 43 s on 16 vCPUs (Intel Xeon).", "Together these used 1.8 vCPU-hours."]}}